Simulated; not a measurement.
{"series": "the O vacancy in a stack of orthorhombic Hf₀.₅Zr₀.₅O₂(100) on amorphous Al₂O₃, by its depth at interface 1, orthorhombic Hf₀.₅Zr₀.₅O₂(100) under amorphous Al₂O₃", "what_changes": "its depth, and with it the local bonds and strain, and the potential of any built-in field, which in a glass is an accident of this small cell", "about": "These values are gathered from the members' own records, and the series may have further members that aren't given here. A pair of members is compared in the methods that have both. The methods disagree on it if two put it in opposite orders, each by more than any stated margin, and it's otherwise too close to tell if one is within that margin. Signs are counted likewise. A percentage is null where the mean size is within the margin. Agreement between methods doesn't show that they're right.", "quantities": [{"quantity": "the level +2/+1, in eV over the valence edge of orthorhombic Hf₀.₅Zr₀.₅O₂", "methods_and_checks": ["Plane-wave PAW DFT, with waves that fade out about a cutoff of 510 eV and end at 561, the one k-point (¼, ¼, ¼) and 0.01 eV of Gaussian smearing. The meta-GGA r²SCAN and the screened hybrid HSE06 each relaxed all the atoms, at a fixed lattice. Each cell is a periodic stack of 200 to 350 atoms or so, and a charge's images are corrected for in a model of layered dielectrics. Each charge has the lowest form that a search found near that site with the charge kept at the defect. Where a level lies outside the stack's gap, one of its charges is only metastable, and may lie several eV over a form that gives its carrier to the bands. A layer's band edges are calculated apart, in the same functional on a k-mesh, and lined up by the potential at its inner atoms. They are the bulk material's, and lack a thin layer's confinement, though a monolayer's are those of the lone sheet. A crystal's have r²SCAN's shift from spin–orbit coupling, which nothing else has, and a glass's lie in the tails of its bands. Against 10 measured levels of dangling bonds at Si and SiC under SiO₂, HSE06 was 0.58 eV off on average (28% of the gap). That failed our check, as it did no better between like cases than predicting no change. On Si its +1/0 levels were on average 0.31 eV too low (28%), and its 0/−1 levels 0.13 eV too high (12%). On SiC those of a C adatom over a second-layer C, which may not be the measured centre, were 2.01 eV too high (62%). Against 46 measured levels of main-group defects in bulk crystals, placed in the middle of such stacks' channels, HSE06 gave a value for 43, and was 0.13 eV off on average (7% of the gap). That missed our marks, but beat predicting no change between like cases. Against 24 measured levels of transition metals placed likewise, HSE06 was 0.18 eV off on average (13% of the gap). That passed our check. Against 9 measured levels in insulators, which are less surely assigned, HSE06 gave a value for 7, and was 0.54 eV off on average (8% of the insulator's calculated gap), mostly too low. That missed our marks, but beat predicting no change between like cases. Against 36 measured valence offsets at insulators, HSE06 was 0.73 eV off on average (36% of their size), mostly too low. That missed our marks, but beat predicting no change between like cases. HSE06's isotropic hyperfine couplings were a median of 22% from 9 measured ones. That missed our marks, but beat predicting no change between like cases. No vacancy was annealed. An ionic glass can close up around an ionised one, so charge +2 may reach lower forms, which would raise its levels. In two bulk cells of amorphous IGZO, anneals gained 0.5 to 0.9 eV, though much of that may have been the glass's own ageing."], "members": [{"member": "5.9 Å into the orthorhombic Hf₀.₅Zr₀.₅O₂ from interface 1, orthorhombic Hf₀.₅Zr₀.₅O₂(100) under amorphous Al₂O₃ (at O60, which was bonded to two Zr and one Hf)", "note": "In HSE06 these two charges are never the lowest together. In HSE06's charge +2 every held start rebonded, so that the defect left the site at which it was made, or spread into the glass. A level to a charge that stayed includes that rearrangement, which needn't be undone when the carrier returns.", "HSE06": 4.85, "HISS": 5.49, "TASK": 4.67, "r²SCAN": 4.04}, {"member": "3.3 Å into the orthorhombic Hf₀.₅Zr₀.₅O₂ from interface 1, orthorhombic Hf₀.₅Zr₀.₅O₂(100) under amorphous Al₂O₃ (at O99, which was bonded to two Zr and one Hf)", "HSE06": 3.83, "HISS": 4.43, "TASK": 3.35, "r²SCAN": 2.98}, {"member": "2.1 Å into the orthorhombic Hf₀.₅Zr₀.₅O₂ from interface 1, orthorhombic Hf₀.₅Zr₀.₅O₂(100) under amorphous Al₂O₃ (at O130, which was bonded to two Hf and one Zr)", "HSE06": 4.11, "HISS": 4.72, "TASK": 3.84, "r²SCAN": 3.34}, {"member": "0.8 Å into the orthorhombic Hf₀.₅Zr₀.₅O₂ from interface 1, orthorhombic Hf₀.₅Zr₀.₅O₂(100) under amorphous Al₂O₃ (at O137, which was bonded to one Al, one Hf and one Zr)", "HSE06": 4.49, "HISS": 5.18, "TASK": 4.02, "r²SCAN": 3.65}, {"member": "0.0 Å into the amorphous Al₂O₃ from interface 1, orthorhombic Hf₀.₅Zr₀.₅O₂(100) under amorphous Al₂O₃ (at O149, which was bonded to two Al, one Hf and one Zr)", "note": "In r²SCAN the search found a lower electronic state for charge −2, whose energy is given without a relaxation of its own.", "HSE06": 4.23, "HISS": 4.88, "TASK": 3.91, "r²SCAN": 3.41}, {"member": "0.7 Å into the amorphous Al₂O₃ from interface 1, orthorhombic Hf₀.₅Zr₀.₅O₂(100) under amorphous Al₂O₃ (at O253, which was bonded to two Al and one Hf)", "HSE06": 4.42, "HISS": 5.1, "TASK": 3.94, "r²SCAN": 3.6}, {"member": "1.3 Å into the amorphous Al₂O₃ from interface 1, orthorhombic Hf₀.₅Zr₀.₅O₂(100) under amorphous Al₂O₃ (at O223, which was bonded to three Al)", "note": "In HSE06 these two charges are never the lowest together. In HSE06 these atoms have left their sites in the clean stack, by up to 1.9 Å: in charge +2, Al172. The energies and levels of such a charge include that rearrangement. In charge +2 the atoms ended in different forms in HSE06 and r²SCAN, so part of their difference is one of structure. A cell of twice the area moves HSE06's energy of charge +2 by -0.24 eV, so the values aren't converged to better than that. In a cell of twice the area, charge +2 relaxed to other bonds, which is part of its change there.", "HSE06": 4.41, "HISS": 5.19, "TASK": 3.11, "r²SCAN": 3.35}, {"member": "2.3 Å into the amorphous Al₂O₃ from interface 1, orthorhombic Hf₀.₅Zr₀.₅O₂(100) under amorphous Al₂O₃ (at O217, which was bonded to three Al)", "note": "In HSE06 these two charges are never the lowest together.", "HSE06": 4.59, "HISS": 5.33, "TASK": 4.11, "r²SCAN": 3.68}, {"member": "3.4 Å into the amorphous Al₂O₃ from interface 1, orthorhombic Hf₀.₅Zr₀.₅O₂(100) under amorphous Al₂O₃ (at O238, which was bonded to three Al)", "note": "In HSE06 these two charges are never the lowest together. In HSE06's charge +2 every held start rebonded, so that the defect left the site at which it was made, or spread into the glass. A level to a charge that stayed includes that rearrangement, which needn't be undone when the carrier returns.", "HSE06": 5.39, "HISS": 6.2, "TASK": 4.94, "r²SCAN": 4.55}, {"member": "4.2 Å into the amorphous Al₂O₃ from interface 1, orthorhombic Hf₀.₅Zr₀.₅O₂(100) under amorphous Al₂O₃ (at O212, which was bonded to three Al)", "note": "In HSE06 these two charges are never the lowest together. A cell of twice the area moves HSE06's energy of charge +2 by -0.20 eV, so the values aren't converged to better than that.", "HSE06": 3.83, "HISS": 4.43, "TASK": 3.84, "r²SCAN": 3.07}, {"member": "5.1 Å into the amorphous Al₂O₃ from interface 1, orthorhombic Hf₀.₅Zr₀.₅O₂(100) under amorphous Al₂O₃ (at O243, which was bonded to three Al)", "note": "In HSE06 these two charges are never the lowest together. In r²SCAN charge +2 lies 0.79 eV lower, by its relaxation alone, once the defect has moved to a site nearby, which isn't counted here.", "HSE06": 4.59, "HISS": 5.23, "TASK": 4.86, "r²SCAN": 3.86}], "agreement": {"margin": 0.05, "HISS against HSE06": {"on_each_member's_sign": {"agree": 11, "disagree": 0}, "on_each_pair's_order": {"agree": 49, "disagree": 0, "too_close_to_tell": 6}, "mean_difference": 0.676, "mean_absolute_difference_as_percent_of_the_mean_size": 15.3, "mean_absolute_difference_in_changes_between_members_as_percent_of_their_mean_size": 16.3}, "TASK against HSE06": {"on_each_member's_sign": {"agree": 11, "disagree": 0}, "on_each_pair's_order": {"agree": 45, "disagree": 5, "too_close_to_tell": 5}, "mean_difference": -0.377, "mean_absolute_difference_as_percent_of_the_mean_size": 9.7, "mean_absolute_difference_in_changes_between_members_as_percent_of_their_mean_size": 79.9}, "r²SCAN against HSE06": {"on_each_member's_sign": {"agree": 11, "disagree": 0}, "on_each_pair's_order": {"agree": 48, "disagree": 1, "too_close_to_tell": 6}, "mean_difference": -0.837, "mean_absolute_difference_as_percent_of_the_mean_size": 18.9, "mean_absolute_difference_in_changes_between_members_as_percent_of_their_mean_size": 18.2}}}, {"quantity": "the level +2/0, in eV over the valence edge of orthorhombic Hf₀.₅Zr₀.₅O₂", "methods_and_checks": ["Plane-wave PAW DFT, with waves that fade out about a cutoff of 510 eV and end at 561, the one k-point (¼, ¼, ¼) and 0.01 eV of Gaussian smearing. The meta-GGA r²SCAN and the screened hybrid HSE06 each relaxed all the atoms, at a fixed lattice. Each cell is a periodic stack of 200 to 350 atoms or so, and a charge's images are corrected for in a model of layered dielectrics. Each charge has the lowest form that a search found near that site with the charge kept at the defect. Where a level lies outside the stack's gap, one of its charges is only metastable, and may lie several eV over a form that gives its carrier to the bands. A layer's band edges are calculated apart, in the same functional on a k-mesh, and lined up by the potential at its inner atoms. They are the bulk material's, and lack a thin layer's confinement, though a monolayer's are those of the lone sheet. A crystal's have r²SCAN's shift from spin–orbit coupling, which nothing else has, and a glass's lie in the tails of its bands. Against 10 measured levels of dangling bonds at Si and SiC under SiO₂, HSE06 was 0.58 eV off on average (28% of the gap). That failed our check, as it did no better between like cases than predicting no change. On Si its +1/0 levels were on average 0.31 eV too low (28%), and its 0/−1 levels 0.13 eV too high (12%). On SiC those of a C adatom over a second-layer C, which may not be the measured centre, were 2.01 eV too high (62%). Against 46 measured levels of main-group defects in bulk crystals, placed in the middle of such stacks' channels, HSE06 gave a value for 43, and was 0.13 eV off on average (7% of the gap). That missed our marks, but beat predicting no change between like cases. Against 24 measured levels of transition metals placed likewise, HSE06 was 0.18 eV off on average (13% of the gap). That passed our check. Against 9 measured levels in insulators, which are less surely assigned, HSE06 gave a value for 7, and was 0.54 eV off on average (8% of the insulator's calculated gap), mostly too low. That missed our marks, but beat predicting no change between like cases. Against 36 measured valence offsets at insulators, HSE06 was 0.73 eV off on average (36% of their size), mostly too low. That missed our marks, but beat predicting no change between like cases. HSE06's isotropic hyperfine couplings were a median of 22% from 9 measured ones. That missed our marks, but beat predicting no change between like cases. No vacancy was annealed. An ionic glass can close up around an ionised one, so charge +2 may reach lower forms, which would raise its levels. In two bulk cells of amorphous IGZO, anneals gained 0.5 to 0.9 eV, though much of that may have been the glass's own ageing."], "members": [{"member": "5.9 Å into the orthorhombic Hf₀.₅Zr₀.₅O₂ from interface 1, orthorhombic Hf₀.₅Zr₀.₅O₂(100) under amorphous Al₂O₃ (at O60, which was bonded to two Zr and one Hf)", "note": "In HSE06's charge +2 every held start rebonded, so that the defect left the site at which it was made, or spread into the glass. A level to a charge that stayed includes that rearrangement, which needn't be undone when the carrier returns.", "HSE06": 4.49, "HISS": 5.14, "TASK": 4.2, "r²SCAN": 3.71}, {"member": "1.3 Å into the amorphous Al₂O₃ from interface 1, orthorhombic Hf₀.₅Zr₀.₅O₂(100) under amorphous Al₂O₃ (at O223, which was bonded to three Al)", "note": "In HSE06 these atoms have left their sites in the clean stack, by up to 1.9 Å: in charge +2, Al172. The energies and levels of such a charge include that rearrangement. In charge +2 the atoms ended in different forms in HSE06 and r²SCAN, so part of their difference is one of structure. A cell of twice the area moves HSE06's energy of charge +2 by -0.24 eV, so the values aren't converged to better than that. In a cell of twice the area, charge +2 relaxed to other bonds, which is part of its change there.", "HSE06": 3.87, "HISS": 4.6, "TASK": 3.08, "r²SCAN": 3.0}, {"member": "2.3 Å into the amorphous Al₂O₃ from interface 1, orthorhombic Hf₀.₅Zr₀.₅O₂(100) under amorphous Al₂O₃ (at O217, which was bonded to three Al)", "HSE06": 4.08, "HISS": 4.83, "TASK": 3.69, "r²SCAN": 3.29}, {"member": "3.4 Å into the amorphous Al₂O₃ from interface 1, orthorhombic Hf₀.₅Zr₀.₅O₂(100) under amorphous Al₂O₃ (at O238, which was bonded to three Al)", "note": "In HSE06's charge +2 every held start rebonded, so that the defect left the site at which it was made, or spread into the glass. A level to a charge that stayed includes that rearrangement, which needn't be undone when the carrier returns.", "HSE06": 4.66, "HISS": 5.44, "TASK": 4.29, "r²SCAN": 3.91}, {"member": "4.2 Å into the amorphous Al₂O₃ from interface 1, orthorhombic Hf₀.₅Zr₀.₅O₂(100) under amorphous Al₂O₃ (at O212, which was bonded to three Al)", "note": "A cell of twice the area moves HSE06's energy of charge +2 by -0.20 eV, so the values aren't converged to better than that.", "HSE06": 3.72, "HISS": 4.37, "TASK": 3.64, "r²SCAN": 3.0}, {"member": "5.1 Å into the amorphous Al₂O₃ from interface 1, orthorhombic Hf₀.₅Zr₀.₅O₂(100) under amorphous Al₂O₃ (at O243, which was bonded to three Al)", "note": "In r²SCAN charge +2 lies 0.79 eV lower, by its relaxation alone, once the defect has moved to a site nearby, which isn't counted here.", "HSE06": 4.45, "HISS": 5.23, "TASK": 4.12, "r²SCAN": 3.68}], "agreement": {"margin": 0.05, "HISS against HSE06": {"on_each_member's_sign": {"agree": 6, "disagree": 0}, "on_each_pair's_order": {"agree": 14, "disagree": 0, "too_close_to_tell": 1}, "mean_difference": 0.723, "mean_absolute_difference_as_percent_of_the_mean_size": 17.2, "mean_absolute_difference_in_changes_between_members_as_percent_of_their_mean_size": 15.3}, "TASK against HSE06": {"on_each_member's_sign": {"agree": 6, "disagree": 0}, "on_each_pair's_order": {"agree": 12, "disagree": 1, "too_close_to_tell": 2}, "mean_difference": -0.375, "mean_absolute_difference_as_percent_of_the_mean_size": 8.9, "mean_absolute_difference_in_changes_between_members_as_percent_of_their_mean_size": 56.1}, "r²SCAN against HSE06": {"on_each_member's_sign": {"agree": 6, "disagree": 0}, "on_each_pair's_order": {"agree": 13, "disagree": 0, "too_close_to_tell": 2}, "mean_difference": -0.78, "mean_absolute_difference_as_percent_of_the_mean_size": 18.5, "mean_absolute_difference_in_changes_between_members_as_percent_of_their_mean_size": 12.7}}}, {"quantity": "the level +1/0, in eV over the valence edge of orthorhombic Hf₀.₅Zr₀.₅O₂", "methods_and_checks": ["Plane-wave PAW DFT, with waves that fade out about a cutoff of 510 eV and end at 561, the one k-point (¼, ¼, ¼) and 0.01 eV of Gaussian smearing. The meta-GGA r²SCAN and the screened hybrid HSE06 each relaxed all the atoms, at a fixed lattice. Each cell is a periodic stack of 200 to 350 atoms or so, and a charge's images are corrected for in a model of layered dielectrics. Each charge has the lowest form that a search found near that site with the charge kept at the defect. Where a level lies outside the stack's gap, one of its charges is only metastable, and may lie several eV over a form that gives its carrier to the bands. A layer's band edges are calculated apart, in the same functional on a k-mesh, and lined up by the potential at its inner atoms. They are the bulk material's, and lack a thin layer's confinement, though a monolayer's are those of the lone sheet. A crystal's have r²SCAN's shift from spin–orbit coupling, which nothing else has, and a glass's lie in the tails of its bands. Against 10 measured levels of dangling bonds at Si and SiC under SiO₂, HSE06 was 0.58 eV off on average (28% of the gap). That failed our check, as it did no better between like cases than predicting no change. On Si its +1/0 levels were on average 0.31 eV too low (28%), and its 0/−1 levels 0.13 eV too high (12%). On SiC those of a C adatom over a second-layer C, which may not be the measured centre, were 2.01 eV too high (62%). Against 46 measured levels of main-group defects in bulk crystals, placed in the middle of such stacks' channels, HSE06 gave a value for 43, and was 0.13 eV off on average (7% of the gap). That missed our marks, but beat predicting no change between like cases. Against 24 measured levels of transition metals placed likewise, HSE06 was 0.18 eV off on average (13% of the gap). That passed our check. Against 9 measured levels in insulators, which are less surely assigned, HSE06 gave a value for 7, and was 0.54 eV off on average (8% of the insulator's calculated gap), mostly too low. That missed our marks, but beat predicting no change between like cases. Against 36 measured valence offsets at insulators, HSE06 was 0.73 eV off on average (36% of their size), mostly too low. That missed our marks, but beat predicting no change between like cases. HSE06's isotropic hyperfine couplings were a median of 22% from 9 measured ones. That missed our marks, but beat predicting no change between like cases. No vacancy was annealed. An ionic glass can close up around an ionised one, so charge +2 may reach lower forms, which would raise its levels. In two bulk cells of amorphous IGZO, anneals gained 0.5 to 0.9 eV, though much of that may have been the glass's own ageing."], "members": [{"member": "5.9 Å into the orthorhombic Hf₀.₅Zr₀.₅O₂ from interface 1, orthorhombic Hf₀.₅Zr₀.₅O₂(100) under amorphous Al₂O₃ (at O60, which was bonded to two Zr and one Hf)", "note": "In HSE06 these two charges are never the lowest together. In HSE06's charge +2 every held start rebonded, so that the defect left the site at which it was made, or spread into the glass. A level to a charge that stayed includes that rearrangement, which needn't be undone when the carrier returns.", "HSE06": 4.13, "HISS": 4.79, "TASK": 3.73, "r²SCAN": 3.37}, {"member": "3.3 Å into the orthorhombic Hf₀.₅Zr₀.₅O₂ from interface 1, orthorhombic Hf₀.₅Zr₀.₅O₂(100) under amorphous Al₂O₃ (at O99, which was bonded to two Zr and one Hf)", "HSE06": 4.28, "HISS": 4.96, "TASK": 3.89, "r²SCAN": 3.51}, {"member": "2.1 Å into the orthorhombic Hf₀.₅Zr₀.₅O₂ from interface 1, orthorhombic Hf₀.₅Zr₀.₅O₂(100) under amorphous Al₂O₃ (at O130, which was bonded to two Hf and one Zr)", "HSE06": 4.44, "HISS": 5.12, "TASK": 4.17, "r²SCAN": 3.71}, {"member": "0.8 Å into the orthorhombic Hf₀.₅Zr₀.₅O₂ from interface 1, orthorhombic Hf₀.₅Zr₀.₅O₂(100) under amorphous Al₂O₃ (at O137, which was bonded to one Al, one Hf and one Zr)", "HSE06": 4.63, "HISS": 5.34, "TASK": 4.27, "r²SCAN": 3.9}, {"member": "0.0 Å into the amorphous Al₂O₃ from interface 1, orthorhombic Hf₀.₅Zr₀.₅O₂(100) under amorphous Al₂O₃ (at O149, which was bonded to two Al, one Hf and one Zr)", "note": "In r²SCAN the search found a lower electronic state for charge −2, whose energy is given without a relaxation of its own.", "HSE06": 4.49, "HISS": 5.24, "TASK": 4.13, "r²SCAN": 3.74}, {"member": "0.7 Å into the amorphous Al₂O₃ from interface 1, orthorhombic Hf₀.₅Zr₀.₅O₂(100) under amorphous Al₂O₃ (at O253, which was bonded to two Al and one Hf)", "HSE06": 4.76, "HISS": 5.52, "TASK": 4.41, "r²SCAN": 4.04}, {"member": "1.3 Å into the amorphous Al₂O₃ from interface 1, orthorhombic Hf₀.₅Zr₀.₅O₂(100) under amorphous Al₂O₃ (at O223, which was bonded to three Al)", "note": "In HSE06 these two charges are never the lowest together. In HSE06 these atoms have left their sites in the clean stack, by up to 1.9 Å: in charge +2, Al172. The energies and levels of such a charge include that rearrangement. In charge +2 the atoms ended in different forms in HSE06 and r²SCAN, so part of their difference is one of structure. A cell of twice the area moves HSE06's energy of charge +2 by -0.24 eV, so the values aren't converged to better than that. In a cell of twice the area, charge +2 relaxed to other bonds, which is part of its change there.", "HSE06": 3.33, "HISS": 4.02, "TASK": 3.05, "r²SCAN": 2.65}, {"member": "2.3 Å into the amorphous Al₂O₃ from interface 1, orthorhombic Hf₀.₅Zr₀.₅O₂(100) under amorphous Al₂O₃ (at O217, which was bonded to three Al)", "note": "In HSE06 these two charges are never the lowest together.", "HSE06": 3.58, "HISS": 4.33, "TASK": 3.28, "r²SCAN": 2.91}, {"member": "3.4 Å into the amorphous Al₂O₃ from interface 1, orthorhombic Hf₀.₅Zr₀.₅O₂(100) under amorphous Al₂O₃ (at O238, which was bonded to three Al)", "note": "In HSE06 these two charges are never the lowest together. In HSE06's charge +2 every held start rebonded, so that the defect left the site at which it was made, or spread into the glass. A level to a charge that stayed includes that rearrangement, which needn't be undone when the carrier returns.", "HSE06": 3.92, "HISS": 4.68, "TASK": 3.63, "r²SCAN": 3.27}, {"member": "4.2 Å into the amorphous Al₂O₃ from interface 1, orthorhombic Hf₀.₅Zr₀.₅O₂(100) under amorphous Al₂O₃ (at O212, which was bonded to three Al)", "note": "In HSE06 these two charges are never the lowest together. A cell of twice the area moves HSE06's energy of charge +2 by -0.20 eV, so the values aren't converged to better than that.", "HSE06": 3.6, "HISS": 4.31, "TASK": 3.44, "r²SCAN": 2.94}, {"member": "5.1 Å into the amorphous Al₂O₃ from interface 1, orthorhombic Hf₀.₅Zr₀.₅O₂(100) under amorphous Al₂O₃ (at O243, which was bonded to three Al)", "note": "In HSE06 these two charges are never the lowest together. In r²SCAN charge +2 lies 0.79 eV lower, by its relaxation alone, once the defect has moved to a site nearby, which isn't counted here.", "HSE06": 4.3, "HISS": 5.22, "TASK": 3.37, "r²SCAN": 3.5}], "agreement": {"margin": 0.05, "HISS against HSE06": {"on_each_member's_sign": {"agree": 11, "disagree": 0}, "on_each_pair's_order": {"agree": 50, "disagree": 1, "too_close_to_tell": 4}, "mean_difference": 0.734, "mean_absolute_difference_as_percent_of_the_mean_size": 17.8, "mean_absolute_difference_in_changes_between_members_as_percent_of_their_mean_size": 13.3}, "TASK against HSE06": {"on_each_member's_sign": {"agree": 11, "disagree": 0}, "on_each_pair's_order": {"agree": 49, "disagree": 3, "too_close_to_tell": 3}, "mean_difference": -0.372, "mean_absolute_difference_as_percent_of_the_mean_size": 9.0, "mean_absolute_difference_in_changes_between_members_as_percent_of_their_mean_size": 32.2}, "r²SCAN against HSE06": {"on_each_member's_sign": {"agree": 11, "disagree": 0}, "on_each_pair's_order": {"agree": 52, "disagree": 0, "too_close_to_tell": 3}, "mean_difference": -0.72, "mean_absolute_difference_as_percent_of_the_mean_size": 17.4, "mean_absolute_difference_in_changes_between_members_as_percent_of_their_mean_size": 10.6}}}, {"quantity": "the level 0/−1, in eV over the valence edge of orthorhombic Hf₀.₅Zr₀.₅O₂", "methods_and_checks": ["Plane-wave PAW DFT, with waves that fade out about a cutoff of 510 eV and end at 561, the one k-point (¼, ¼, ¼) and 0.01 eV of Gaussian smearing. The meta-GGA r²SCAN and the screened hybrid HSE06 each relaxed all the atoms, at a fixed lattice. Each cell is a periodic stack of 200 to 350 atoms or so, and a charge's images are corrected for in a model of layered dielectrics. Each charge has the lowest form that a search found near that site with the charge kept at the defect. Where a level lies outside the stack's gap, one of its charges is only metastable, and may lie several eV over a form that gives its carrier to the bands. A layer's band edges are calculated apart, in the same functional on a k-mesh, and lined up by the potential at its inner atoms. They are the bulk material's, and lack a thin layer's confinement, though a monolayer's are those of the lone sheet. A crystal's have r²SCAN's shift from spin–orbit coupling, which nothing else has, and a glass's lie in the tails of its bands. Against 10 measured levels of dangling bonds at Si and SiC under SiO₂, HSE06 was 0.58 eV off on average (28% of the gap). That failed our check, as it did no better between like cases than predicting no change. On Si its +1/0 levels were on average 0.31 eV too low (28%), and its 0/−1 levels 0.13 eV too high (12%). On SiC those of a C adatom over a second-layer C, which may not be the measured centre, were 2.01 eV too high (62%). Against 46 measured levels of main-group defects in bulk crystals, placed in the middle of such stacks' channels, HSE06 gave a value for 43, and was 0.13 eV off on average (7% of the gap). That missed our marks, but beat predicting no change between like cases. Against 24 measured levels of transition metals placed likewise, HSE06 was 0.18 eV off on average (13% of the gap). That passed our check. Against 9 measured levels in insulators, which are less surely assigned, HSE06 gave a value for 7, and was 0.54 eV off on average (8% of the insulator's calculated gap), mostly too low. That missed our marks, but beat predicting no change between like cases. Against 36 measured valence offsets at insulators, HSE06 was 0.73 eV off on average (36% of their size), mostly too low. That missed our marks, but beat predicting no change between like cases. HSE06's isotropic hyperfine couplings were a median of 22% from 9 measured ones. That missed our marks, but beat predicting no change between like cases. No vacancy was annealed. An ionic glass can close up around an ionised one, so charge +2 may reach lower forms, which would raise its levels. In two bulk cells of amorphous IGZO, anneals gained 0.5 to 0.9 eV, though much of that may have been the glass's own ageing."], "members": [{"member": "5.9 Å into the orthorhombic Hf₀.₅Zr₀.₅O₂ from interface 1, orthorhombic Hf₀.₅Zr₀.₅O₂(100) under amorphous Al₂O₃ (at O60, which was bonded to two Zr and one Hf)", "note": "In HSE06 these two charges are never the lowest together. In HSE06's charge +2 every held start rebonded, so that the defect left the site at which it was made, or spread into the glass. A level to a charge that stayed includes that rearrangement, which needn't be undone when the carrier returns.", "HSE06": 5.09, "HISS": 5.84, "TASK": 4.65, "r²SCAN": 4.24}, {"member": "3.3 Å into the orthorhombic Hf₀.₅Zr₀.₅O₂ from interface 1, orthorhombic Hf₀.₅Zr₀.₅O₂(100) under amorphous Al₂O₃ (at O99, which was bonded to two Zr and one Hf)", "note": "In HSE06 these two charges are never the lowest together.", "HSE06": 5.22, "HISS": 5.96, "TASK": 4.8, "r²SCAN": 4.4}, {"member": "2.1 Å into the orthorhombic Hf₀.₅Zr₀.₅O₂ from interface 1, orthorhombic Hf₀.₅Zr₀.₅O₂(100) under amorphous Al₂O₃ (at O130, which was bonded to two Hf and one Zr)", "note": "In HSE06 these two charges are never the lowest together.", "HSE06": 5.51, "HISS": 6.28, "TASK": 5.08, "r²SCAN": 4.66}, {"member": "0.0 Å into the amorphous Al₂O₃ from interface 1, orthorhombic Hf₀.₅Zr₀.₅O₂(100) under amorphous Al₂O₃ (at O149, which was bonded to two Al, one Hf and one Zr)", "note": "In r²SCAN the search found a lower electronic state for charge −2, whose energy is given without a relaxation of its own.", "HSE06": 5.29, "HISS": 6.0, "TASK": 4.94, "r²SCAN": 4.5}], "agreement": {"margin": 0.05, "HISS against HSE06": {"on_each_member's_sign": {"agree": 4, "disagree": 0}, "on_each_pair's_order": {"agree": 5, "disagree": 0, "too_close_to_tell": 1}, "mean_difference": 0.743, "mean_absolute_difference_as_percent_of_the_mean_size": 14.1, "mean_absolute_difference_in_changes_between_members_as_percent_of_their_mean_size": 14.3}, "TASK against HSE06": {"on_each_member's_sign": {"agree": 4, "disagree": 0}, "on_each_pair's_order": {"agree": 6, "disagree": 0}, "mean_difference": -0.41, "mean_absolute_difference_as_percent_of_the_mean_size": 7.8, "mean_absolute_difference_in_changes_between_members_as_percent_of_their_mean_size": 21.1}, "r²SCAN against HSE06": {"on_each_member's_sign": {"agree": 4, "disagree": 0}, "on_each_pair's_order": {"agree": 6, "disagree": 0}, "mean_difference": -0.827, "mean_absolute_difference_as_percent_of_the_mean_size": 15.7, "mean_absolute_difference_in_changes_between_members_as_percent_of_their_mean_size": 15.8}}}, {"quantity": "the level 0/−2, in eV over the valence edge of orthorhombic Hf₀.₅Zr₀.₅O₂", "methods_and_checks": ["Plane-wave PAW DFT, with waves that fade out about a cutoff of 510 eV and end at 561, the one k-point (¼, ¼, ¼) and 0.01 eV of Gaussian smearing. The meta-GGA r²SCAN and the screened hybrid HSE06 each relaxed all the atoms, at a fixed lattice. Each cell is a periodic stack of 200 to 350 atoms or so, and a charge's images are corrected for in a model of layered dielectrics. Each charge has the lowest form that a search found near that site with the charge kept at the defect. Where a level lies outside the stack's gap, one of its charges is only metastable, and may lie several eV over a form that gives its carrier to the bands. A layer's band edges are calculated apart, in the same functional on a k-mesh, and lined up by the potential at its inner atoms. They are the bulk material's, and lack a thin layer's confinement, though a monolayer's are those of the lone sheet. A crystal's have r²SCAN's shift from spin–orbit coupling, which nothing else has, and a glass's lie in the tails of its bands. Against 10 measured levels of dangling bonds at Si and SiC under SiO₂, HSE06 was 0.58 eV off on average (28% of the gap). That failed our check, as it did no better between like cases than predicting no change. On Si its +1/0 levels were on average 0.31 eV too low (28%), and its 0/−1 levels 0.13 eV too high (12%). On SiC those of a C adatom over a second-layer C, which may not be the measured centre, were 2.01 eV too high (62%). Against 46 measured levels of main-group defects in bulk crystals, placed in the middle of such stacks' channels, HSE06 gave a value for 43, and was 0.13 eV off on average (7% of the gap). That missed our marks, but beat predicting no change between like cases. Against 24 measured levels of transition metals placed likewise, HSE06 was 0.18 eV off on average (13% of the gap). That passed our check. Against 9 measured levels in insulators, which are less surely assigned, HSE06 gave a value for 7, and was 0.54 eV off on average (8% of the insulator's calculated gap), mostly too low. That missed our marks, but beat predicting no change between like cases. Against 36 measured valence offsets at insulators, HSE06 was 0.73 eV off on average (36% of their size), mostly too low. That missed our marks, but beat predicting no change between like cases. HSE06's isotropic hyperfine couplings were a median of 22% from 9 measured ones. That missed our marks, but beat predicting no change between like cases. No vacancy was annealed. An ionic glass can close up around an ionised one, so charge +2 may reach lower forms, which would raise its levels. In two bulk cells of amorphous IGZO, anneals gained 0.5 to 0.9 eV, though much of that may have been the glass's own ageing."], "members": [{"member": "5.9 Å into the orthorhombic Hf₀.₅Zr₀.₅O₂ from interface 1, orthorhombic Hf₀.₅Zr₀.₅O₂(100) under amorphous Al₂O₃ (at O60, which was bonded to two Zr and one Hf)", "note": "In HSE06's charge +2 every held start rebonded, so that the defect left the site at which it was made, or spread into the glass. A level to a charge that stayed includes that rearrangement, which needn't be undone when the carrier returns.", "HSE06": 5.03, "HISS": 5.81, "TASK": 4.62, "r²SCAN": 4.22}, {"member": "3.3 Å into the orthorhombic Hf₀.₅Zr₀.₅O₂ from interface 1, orthorhombic Hf₀.₅Zr₀.₅O₂(100) under amorphous Al₂O₃ (at O99, which was bonded to two Zr and one Hf)", "HSE06": 5.18, "HISS": 5.94, "TASK": 4.84, "r²SCAN": 4.4}, {"member": "2.1 Å into the orthorhombic Hf₀.₅Zr₀.₅O₂ from interface 1, orthorhombic Hf₀.₅Zr₀.₅O₂(100) under amorphous Al₂O₃ (at O130, which was bonded to two Hf and one Zr)", "HSE06": 5.33, "HISS": 6.12, "TASK": 4.93, "r²SCAN": 4.51}], "agreement": {"margin": 0.05, "HISS against HSE06": {"on_each_member's_sign": {"agree": 3, "disagree": 0}, "on_each_pair's_order": {"agree": 3, "disagree": 0}, "mean_difference": 0.777, "mean_absolute_difference_as_percent_of_the_mean_size": 15.0, "mean_absolute_difference_in_changes_between_members_as_percent_of_their_mean_size": 10.0}, "TASK against HSE06": {"on_each_member's_sign": {"agree": 3, "disagree": 0}, "on_each_pair's_order": {"agree": 3, "disagree": 0}, "mean_difference": -0.383, "mean_absolute_difference_as_percent_of_the_mean_size": 7.4, "mean_absolute_difference_in_changes_between_members_as_percent_of_their_mean_size": 23.3}, "r²SCAN against HSE06": {"on_each_member's_sign": {"agree": 3, "disagree": 0}, "on_each_pair's_order": {"agree": 3, "disagree": 0}, "mean_difference": -0.803, "mean_absolute_difference_as_percent_of_the_mean_size": 15.5, "mean_absolute_difference_in_changes_between_members_as_percent_of_their_mean_size": 13.3}}}, {"quantity": "the level −1/−2, in eV over the valence edge of orthorhombic Hf₀.₅Zr₀.₅O₂", "methods_and_checks": ["Plane-wave PAW DFT, with waves that fade out about a cutoff of 510 eV and end at 561, the one k-point (¼, ¼, ¼) and 0.01 eV of Gaussian smearing. The meta-GGA r²SCAN and the screened hybrid HSE06 each relaxed all the atoms, at a fixed lattice. Each cell is a periodic stack of 200 to 350 atoms or so, and a charge's images are corrected for in a model of layered dielectrics. Each charge has the lowest form that a search found near that site with the charge kept at the defect. Where a level lies outside the stack's gap, one of its charges is only metastable, and may lie several eV over a form that gives its carrier to the bands. A layer's band edges are calculated apart, in the same functional on a k-mesh, and lined up by the potential at its inner atoms. They are the bulk material's, and lack a thin layer's confinement, though a monolayer's are those of the lone sheet. A crystal's have r²SCAN's shift from spin–orbit coupling, which nothing else has, and a glass's lie in the tails of its bands. Against 10 measured levels of dangling bonds at Si and SiC under SiO₂, HSE06 was 0.58 eV off on average (28% of the gap). That failed our check, as it did no better between like cases than predicting no change. On Si its +1/0 levels were on average 0.31 eV too low (28%), and its 0/−1 levels 0.13 eV too high (12%). On SiC those of a C adatom over a second-layer C, which may not be the measured centre, were 2.01 eV too high (62%). Against 46 measured levels of main-group defects in bulk crystals, placed in the middle of such stacks' channels, HSE06 gave a value for 43, and was 0.13 eV off on average (7% of the gap). That missed our marks, but beat predicting no change between like cases. Against 24 measured levels of transition metals placed likewise, HSE06 was 0.18 eV off on average (13% of the gap). That passed our check. Against 9 measured levels in insulators, which are less surely assigned, HSE06 gave a value for 7, and was 0.54 eV off on average (8% of the insulator's calculated gap), mostly too low. That missed our marks, but beat predicting no change between like cases. Against 36 measured valence offsets at insulators, HSE06 was 0.73 eV off on average (36% of their size), mostly too low. That missed our marks, but beat predicting no change between like cases. HSE06's isotropic hyperfine couplings were a median of 22% from 9 measured ones. That missed our marks, but beat predicting no change between like cases. No vacancy was annealed. An ionic glass can close up around an ionised one, so charge +2 may reach lower forms, which would raise its levels. In two bulk cells of amorphous IGZO, anneals gained 0.5 to 0.9 eV, though much of that may have been the glass's own ageing."], "members": [{"member": "5.9 Å into the orthorhombic Hf₀.₅Zr₀.₅O₂ from interface 1, orthorhombic Hf₀.₅Zr₀.₅O₂(100) under amorphous Al₂O₃ (at O60, which was bonded to two Zr and one Hf)", "note": "In HSE06 these two charges are never the lowest together. In HSE06's charge +2 every held start rebonded, so that the defect left the site at which it was made, or spread into the glass. A level to a charge that stayed includes that rearrangement, which needn't be undone when the carrier returns.", "HSE06": 4.97, "HISS": 5.78, "TASK": 4.58, "r²SCAN": 4.2}, {"member": "3.3 Å into the orthorhombic Hf₀.₅Zr₀.₅O₂ from interface 1, orthorhombic Hf₀.₅Zr₀.₅O₂(100) under amorphous Al₂O₃ (at O99, which was bonded to two Zr and one Hf)", "note": "In HSE06 these two charges are never the lowest together.", "HSE06": 5.14, "HISS": 5.92, "TASK": 4.88, "r²SCAN": 4.39}, {"member": "2.1 Å into the orthorhombic Hf₀.₅Zr₀.₅O₂ from interface 1, orthorhombic Hf₀.₅Zr₀.₅O₂(100) under amorphous Al₂O₃ (at O130, which was bonded to two Hf and one Zr)", "note": "In HSE06 these two charges are never the lowest together.", "HSE06": 5.15, "HISS": 5.96, "TASK": 4.78, "r²SCAN": 4.37}, {"member": "0.0 Å into the amorphous Al₂O₃ from interface 1, orthorhombic Hf₀.₅Zr₀.₅O₂(100) under amorphous Al₂O₃ (at O149, which was bonded to two Al, one Hf and one Zr)", "note": "In r²SCAN the search found a lower electronic state for charge −2, whose energy is given without a relaxation of its own.", "HSE06": 5.73, "HISS": 6.57, "TASK": 5.23, "r²SCAN": 4.91}], "agreement": {"margin": 0.05, "HISS against HSE06": {"on_each_member's_sign": {"agree": 4, "disagree": 0}, "on_each_pair's_order": {"agree": 5, "disagree": 0, "too_close_to_tell": 1}, "mean_difference": 0.81, "mean_absolute_difference_as_percent_of_the_mean_size": 15.4, "mean_absolute_difference_in_changes_between_members_as_percent_of_their_mean_size": 7.9}, "TASK against HSE06": {"on_each_member's_sign": {"agree": 4, "disagree": 0}, "on_each_pair's_order": {"agree": 5, "disagree": 0, "too_close_to_tell": 1}, "mean_difference": -0.38, "mean_absolute_difference_as_percent_of_the_mean_size": 7.2, "mean_absolute_difference_in_changes_between_members_as_percent_of_their_mean_size": 32.3}, "r²SCAN against HSE06": {"on_each_member's_sign": {"agree": 4, "disagree": 0}, "on_each_pair's_order": {"agree": 5, "disagree": 0, "too_close_to_tell": 1}, "mean_difference": -0.78, "mean_absolute_difference_as_percent_of_the_mean_size": 14.9, "mean_absolute_difference_in_changes_between_members_as_percent_of_their_mean_size": 9.6}}}, {"quantity": "the formation energy of charge +2, in eV, with atoms exchanged with their elements and the Fermi level at the valence edge of orthorhombic Hf₀.₅Zr₀.₅O₂", "methods_and_checks": ["Plane-wave PAW DFT, with waves that fade out about a cutoff of 510 eV and end at 561, the one k-point (¼, ¼, ¼) and 0.01 eV of Gaussian smearing. The meta-GGA r²SCAN and the screened hybrid HSE06 each relaxed all the atoms, at a fixed lattice. Each cell is a periodic stack of 200 to 350 atoms or so, and a charge's images are corrected for in a model of layered dielectrics. Each charge has the lowest form that a search found near that site with the charge kept at the defect. Where a level lies outside the stack's gap, one of its charges is only metastable, and may lie several eV over a form that gives its carrier to the bands. A layer's band edges are calculated apart, in the same functional on a k-mesh, and lined up by the potential at its inner atoms. They are the bulk material's, and lack a thin layer's confinement, though a monolayer's are those of the lone sheet. A crystal's have r²SCAN's shift from spin–orbit coupling, which nothing else has, and a glass's lie in the tails of its bands. Against 10 measured levels of dangling bonds at Si and SiC under SiO₂, HSE06 was 0.58 eV off on average (28% of the gap). That failed our check, as it did no better between like cases than predicting no change. On Si its +1/0 levels were on average 0.31 eV too low (28%), and its 0/−1 levels 0.13 eV too high (12%). On SiC those of a C adatom over a second-layer C, which may not be the measured centre, were 2.01 eV too high (62%). Against 46 measured levels of main-group defects in bulk crystals, placed in the middle of such stacks' channels, HSE06 gave a value for 43, and was 0.13 eV off on average (7% of the gap). That missed our marks, but beat predicting no change between like cases. Against 24 measured levels of transition metals placed likewise, HSE06 was 0.18 eV off on average (13% of the gap). That passed our check. Against 9 measured levels in insulators, which are less surely assigned, HSE06 gave a value for 7, and was 0.54 eV off on average (8% of the insulator's calculated gap), mostly too low. That missed our marks, but beat predicting no change between like cases. Against 36 measured valence offsets at insulators, HSE06 was 0.73 eV off on average (36% of their size), mostly too low. That missed our marks, but beat predicting no change between like cases. HSE06's isotropic hyperfine couplings were a median of 22% from 9 measured ones. That missed our marks, but beat predicting no change between like cases. No vacancy was annealed. An ionic glass can close up around an ionised one, so charge +2 may reach lower forms, which would raise its levels. In two bulk cells of amorphous IGZO, anneals gained 0.5 to 0.9 eV, though much of that may have been the glass's own ageing."], "members": [{"member": "5.9 Å into the orthorhombic Hf₀.₅Zr₀.₅O₂ from interface 1, orthorhombic Hf₀.₅Zr₀.₅O₂(100) under amorphous Al₂O₃ (at O60, which was bonded to two Zr and one Hf)", "note": "In HSE06's charge +2 every held start rebonded, so that the defect left the site at which it was made, or spread into the glass. A level to a charge that stayed includes that rearrangement, which needn't be undone when the carrier returns.", "HSE06": -2.61, "HISS": -3.47, "r²SCAN": -0.79}, {"member": "3.3 Å into the orthorhombic Hf₀.₅Zr₀.₅O₂ from interface 1, orthorhombic Hf₀.₅Zr₀.₅O₂(100) under amorphous Al₂O₃ (at O99, which was bonded to two Zr and one Hf)", "HSE06": -1.75, "HISS": -2.6, "r²SCAN": 0.11}, {"member": "2.1 Å into the orthorhombic Hf₀.₅Zr₀.₅O₂ from interface 1, orthorhombic Hf₀.₅Zr₀.₅O₂(100) under amorphous Al₂O₃ (at O130, which was bonded to two Hf and one Zr)", "HSE06": -2.32, "HISS": -3.17, "r²SCAN": -0.57}, {"member": "0.8 Å into the orthorhombic Hf₀.₅Zr₀.₅O₂ from interface 1, orthorhombic Hf₀.₅Zr₀.₅O₂(100) under amorphous Al₂O₃ (at O137, which was bonded to one Al, one Hf and one Zr)", "HSE06": -2.74, "HISS": -3.69, "r²SCAN": -0.92}, {"member": "0.0 Å into the amorphous Al₂O₃ from interface 1, orthorhombic Hf₀.₅Zr₀.₅O₂(100) under amorphous Al₂O₃ (at O149, which was bonded to two Al, one Hf and one Zr)", "note": "In r²SCAN the search found a lower electronic state for charge −2, whose energy is given without a relaxation of its own.", "HSE06": -2.41, "HISS": -3.4, "r²SCAN": -0.57}, {"member": "0.7 Å into the amorphous Al₂O₃ from interface 1, orthorhombic Hf₀.₅Zr₀.₅O₂(100) under amorphous Al₂O₃ (at O253, which was bonded to two Al and one Hf)", "HSE06": -2.71, "HISS": -3.66, "r²SCAN": -0.9}, {"member": "1.3 Å into the amorphous Al₂O₃ from interface 1, orthorhombic Hf₀.₅Zr₀.₅O₂(100) under amorphous Al₂O₃ (at O223, which was bonded to three Al)", "note": "In HSE06 these atoms have left their sites in the clean stack, by up to 1.9 Å: in charge +2, Al172. The energies and levels of such a charge include that rearrangement. In charge +2 the atoms ended in different forms in HSE06 and r²SCAN, so part of their difference is one of structure. A cell of twice the area moves HSE06's energy of charge +2 by -0.24 eV, so the values aren't converged to better than that. In a cell of twice the area, charge +2 relaxed to other bonds, which is part of its change there.", "HSE06": -1.29, "HISS": -2.29, "r²SCAN": 0.75}, {"member": "2.3 Å into the amorphous Al₂O₃ from interface 1, orthorhombic Hf₀.₅Zr₀.₅O₂(100) under amorphous Al₂O₃ (at O217, which was bonded to three Al)", "HSE06": -1.65, "HISS": -2.64}, {"member": "3.4 Å into the amorphous Al₂O₃ from interface 1, orthorhombic Hf₀.₅Zr₀.₅O₂(100) under amorphous Al₂O₃ (at O238, which was bonded to three Al)", "note": "In HSE06's charge +2 every held start rebonded, so that the defect left the site at which it was made, or spread into the glass. A level to a charge that stayed includes that rearrangement, which needn't be undone when the carrier returns.", "HSE06": -3.38, "HISS": -4.43, "r²SCAN": -1.59}, {"member": "4.2 Å into the amorphous Al₂O₃ from interface 1, orthorhombic Hf₀.₅Zr₀.₅O₂(100) under amorphous Al₂O₃ (at O212, which was bonded to three Al)", "note": "A cell of twice the area moves HSE06's energy of charge +2 by -0.20 eV, so the values aren't converged to better than that.", "HSE06": -0.89, "HISS": -1.72, "r²SCAN": 0.84}, {"member": "5.1 Å into the amorphous Al₂O₃ from interface 1, orthorhombic Hf₀.₅Zr₀.₅O₂(100) under amorphous Al₂O₃ (at O243, which was bonded to three Al)", "note": "In r²SCAN charge +2 lies 0.79 eV lower, by its relaxation alone, once the defect has moved to a site nearby, which isn't counted here.", "HSE06": -2.26, "HISS": -3.32}]}, {"quantity": "the formation energy of charge +1, in eV, with atoms exchanged with their elements and the Fermi level at the valence edge of orthorhombic Hf₀.₅Zr₀.₅O₂", "methods_and_checks": ["Plane-wave PAW DFT, with waves that fade out about a cutoff of 510 eV and end at 561, the one k-point (¼, ¼, ¼) and 0.01 eV of Gaussian smearing. The meta-GGA r²SCAN and the screened hybrid HSE06 each relaxed all the atoms, at a fixed lattice. Each cell is a periodic stack of 200 to 350 atoms or so, and a charge's images are corrected for in a model of layered dielectrics. Each charge has the lowest form that a search found near that site with the charge kept at the defect. Where a level lies outside the stack's gap, one of its charges is only metastable, and may lie several eV over a form that gives its carrier to the bands. A layer's band edges are calculated apart, in the same functional on a k-mesh, and lined up by the potential at its inner atoms. They are the bulk material's, and lack a thin layer's confinement, though a monolayer's are those of the lone sheet. A crystal's have r²SCAN's shift from spin–orbit coupling, which nothing else has, and a glass's lie in the tails of its bands. Against 10 measured levels of dangling bonds at Si and SiC under SiO₂, HSE06 was 0.58 eV off on average (28% of the gap). That failed our check, as it did no better between like cases than predicting no change. On Si its +1/0 levels were on average 0.31 eV too low (28%), and its 0/−1 levels 0.13 eV too high (12%). On SiC those of a C adatom over a second-layer C, which may not be the measured centre, were 2.01 eV too high (62%). Against 46 measured levels of main-group defects in bulk crystals, placed in the middle of such stacks' channels, HSE06 gave a value for 43, and was 0.13 eV off on average (7% of the gap). That missed our marks, but beat predicting no change between like cases. Against 24 measured levels of transition metals placed likewise, HSE06 was 0.18 eV off on average (13% of the gap). That passed our check. Against 9 measured levels in insulators, which are less surely assigned, HSE06 gave a value for 7, and was 0.54 eV off on average (8% of the insulator's calculated gap), mostly too low. That missed our marks, but beat predicting no change between like cases. Against 36 measured valence offsets at insulators, HSE06 was 0.73 eV off on average (36% of their size), mostly too low. That missed our marks, but beat predicting no change between like cases. HSE06's isotropic hyperfine couplings were a median of 22% from 9 measured ones. That missed our marks, but beat predicting no change between like cases. No vacancy was annealed. An ionic glass can close up around an ionised one, so charge +2 may reach lower forms, which would raise its levels. In two bulk cells of amorphous IGZO, anneals gained 0.5 to 0.9 eV, though much of that may have been the glass's own ageing."], "members": [{"member": "5.9 Å into the orthorhombic Hf₀.₅Zr₀.₅O₂ from interface 1, orthorhombic Hf₀.₅Zr₀.₅O₂(100) under amorphous Al₂O₃ (at O60, which was bonded to two Zr and one Hf)", "note": "In HSE06's charge +2 every held start rebonded, so that the defect left the site at which it was made, or spread into the glass. A level to a charge that stayed includes that rearrangement, which needn't be undone when the carrier returns.", "HSE06": 2.24, "HISS": 2.01, "r²SCAN": 3.25}, {"member": "3.3 Å into the orthorhombic Hf₀.₅Zr₀.₅O₂ from interface 1, orthorhombic Hf₀.₅Zr₀.₅O₂(100) under amorphous Al₂O₃ (at O99, which was bonded to two Zr and one Hf)", "HSE06": 2.08, "HISS": 1.83, "r²SCAN": 3.1}, {"member": "2.1 Å into the orthorhombic Hf₀.₅Zr₀.₅O₂ from interface 1, orthorhombic Hf₀.₅Zr₀.₅O₂(100) under amorphous Al₂O₃ (at O130, which was bonded to two Hf and one Zr)", "HSE06": 1.79, "HISS": 1.55, "r²SCAN": 2.77}, {"member": "0.8 Å into the orthorhombic Hf₀.₅Zr₀.₅O₂ from interface 1, orthorhombic Hf₀.₅Zr₀.₅O₂(100) under amorphous Al₂O₃ (at O137, which was bonded to one Al, one Hf and one Zr)", "HSE06": 1.75, "HISS": 1.48, "r²SCAN": 2.74}, {"member": "0.0 Å into the amorphous Al₂O₃ from interface 1, orthorhombic Hf₀.₅Zr₀.₅O₂(100) under amorphous Al₂O₃ (at O149, which was bonded to two Al, one Hf and one Zr)", "note": "In r²SCAN the search found a lower electronic state for charge −2, whose energy is given without a relaxation of its own.", "HSE06": 1.81, "HISS": 1.49, "r²SCAN": 2.84}, {"member": "0.7 Å into the amorphous Al₂O₃ from interface 1, orthorhombic Hf₀.₅Zr₀.₅O₂(100) under amorphous Al₂O₃ (at O253, which was bonded to two Al and one Hf)", "HSE06": 1.71, "HISS": 1.44, "r²SCAN": 2.7}, {"member": "1.3 Å into the amorphous Al₂O₃ from interface 1, orthorhombic Hf₀.₅Zr₀.₅O₂(100) under amorphous Al₂O₃ (at O223, which was bonded to three Al)", "note": "In HSE06 these atoms have left their sites in the clean stack, by up to 1.9 Å: in charge +2, Al172. The energies and levels of such a charge include that rearrangement. In charge +2 the atoms ended in different forms in HSE06 and r²SCAN, so part of their difference is one of structure. A cell of twice the area moves HSE06's energy of charge +2 by -0.24 eV, so the values aren't converged to better than that. In a cell of twice the area, charge +2 relaxed to other bonds, which is part of its change there.", "HSE06": 3.12, "HISS": 2.9, "r²SCAN": 4.11}, {"member": "2.3 Å into the amorphous Al₂O₃ from interface 1, orthorhombic Hf₀.₅Zr₀.₅O₂(100) under amorphous Al₂O₃ (at O217, which was bonded to three Al)", "HSE06": 2.94, "HISS": 2.69, "r²SCAN": 3.92}, {"member": "3.4 Å into the amorphous Al₂O₃ from interface 1, orthorhombic Hf₀.₅Zr₀.₅O₂(100) under amorphous Al₂O₃ (at O238, which was bonded to three Al)", "note": "In HSE06's charge +2 every held start rebonded, so that the defect left the site at which it was made, or spread into the glass. A level to a charge that stayed includes that rearrangement, which needn't be undone when the carrier returns.", "HSE06": 2.01, "HISS": 1.77, "r²SCAN": 2.95}, {"member": "4.2 Å into the amorphous Al₂O₃ from interface 1, orthorhombic Hf₀.₅Zr₀.₅O₂(100) under amorphous Al₂O₃ (at O212, which was bonded to three Al)", "note": "A cell of twice the area moves HSE06's energy of charge +2 by -0.20 eV, so the values aren't converged to better than that.", "HSE06": 2.94, "HISS": 2.7, "r²SCAN": 3.9}, {"member": "5.1 Å into the amorphous Al₂O₃ from interface 1, orthorhombic Hf₀.₅Zr₀.₅O₂(100) under amorphous Al₂O₃ (at O243, which was bonded to three Al)", "note": "In r²SCAN charge +2 lies 0.79 eV lower, by its relaxation alone, once the defect has moved to a site nearby, which isn't counted here.", "HSE06": 2.33, "HISS": 1.91, "r²SCAN": 3.43}], "agreement": {"margin": 0.05, "all methods": {"on_each_member's_sign": {"agree": 11, "disagree": 0}, "on_each_pair's_order": {"agree": 48, "disagree": 2, "too_close_to_tell": 5}}, "HISS against HSE06": {"on_each_member's_sign": {"agree": 11, "disagree": 0}, "on_each_pair's_order": {"agree": 48, "disagree": 1, "too_close_to_tell": 6}, "mean_difference": -0.268, "mean_absolute_difference_as_percent_of_the_mean_size": 11.9, "mean_absolute_difference_in_changes_between_members_as_percent_of_their_mean_size": 9.2}, "r²SCAN against HSE06": {"on_each_member's_sign": {"agree": 11, "disagree": 0}, "on_each_pair's_order": {"agree": 51, "disagree": 0, "too_close_to_tell": 4}, "mean_difference": 0.999, "mean_absolute_difference_as_percent_of_the_mean_size": 44.5, "mean_absolute_difference_in_changes_between_members_as_percent_of_their_mean_size": 7.6}}}, {"quantity": "the formation energy of charge 0, in eV, with atoms exchanged with their elements", "methods_and_checks": ["Plane-wave PAW DFT, with waves that fade out about a cutoff of 510 eV and end at 561, the one k-point (¼, ¼, ¼) and 0.01 eV of Gaussian smearing. The meta-GGA r²SCAN and the screened hybrid HSE06 each relaxed all the atoms, at a fixed lattice. Each cell is a periodic stack of 200 to 350 atoms or so, and a charge's images are corrected for in a model of layered dielectrics. Each charge has the lowest form that a search found near that site with the charge kept at the defect. Where a level lies outside the stack's gap, one of its charges is only metastable, and may lie several eV over a form that gives its carrier to the bands. A layer's band edges are calculated apart, in the same functional on a k-mesh, and lined up by the potential at its inner atoms. They are the bulk material's, and lack a thin layer's confinement, though a monolayer's are those of the lone sheet. A crystal's have r²SCAN's shift from spin–orbit coupling, which nothing else has, and a glass's lie in the tails of its bands. Against 10 measured levels of dangling bonds at Si and SiC under SiO₂, HSE06 was 0.58 eV off on average (28% of the gap). That failed our check, as it did no better between like cases than predicting no change. On Si its +1/0 levels were on average 0.31 eV too low (28%), and its 0/−1 levels 0.13 eV too high (12%). On SiC those of a C adatom over a second-layer C, which may not be the measured centre, were 2.01 eV too high (62%). Against 46 measured levels of main-group defects in bulk crystals, placed in the middle of such stacks' channels, HSE06 gave a value for 43, and was 0.13 eV off on average (7% of the gap). That missed our marks, but beat predicting no change between like cases. Against 24 measured levels of transition metals placed likewise, HSE06 was 0.18 eV off on average (13% of the gap). That passed our check. Against 9 measured levels in insulators, which are less surely assigned, HSE06 gave a value for 7, and was 0.54 eV off on average (8% of the insulator's calculated gap), mostly too low. That missed our marks, but beat predicting no change between like cases. Against 36 measured valence offsets at insulators, HSE06 was 0.73 eV off on average (36% of their size), mostly too low. That missed our marks, but beat predicting no change between like cases. HSE06's isotropic hyperfine couplings were a median of 22% from 9 measured ones. That missed our marks, but beat predicting no change between like cases. No vacancy was annealed. An ionic glass can close up around an ionised one, so charge +2 may reach lower forms, which would raise its levels. In two bulk cells of amorphous IGZO, anneals gained 0.5 to 0.9 eV, though much of that may have been the glass's own ageing."], "members": [{"member": "5.9 Å into the orthorhombic Hf₀.₅Zr₀.₅O₂ from interface 1, orthorhombic Hf₀.₅Zr₀.₅O₂(100) under amorphous Al₂O₃ (at O60, which was bonded to two Zr and one Hf)", "note": "In HSE06's charge +2 every held start rebonded, so that the defect left the site at which it was made, or spread into the glass. A level to a charge that stayed includes that rearrangement, which needn't be undone when the carrier returns.", "HSE06": 6.37, "HISS": 6.81, "r²SCAN": 6.62}, {"member": "3.3 Å into the orthorhombic Hf₀.₅Zr₀.₅O₂ from interface 1, orthorhombic Hf₀.₅Zr₀.₅O₂(100) under amorphous Al₂O₃ (at O99, which was bonded to two Zr and one Hf)", "HSE06": 6.36, "HISS": 6.79, "r²SCAN": 6.6}, {"member": "2.1 Å into the orthorhombic Hf₀.₅Zr₀.₅O₂ from interface 1, orthorhombic Hf₀.₅Zr₀.₅O₂(100) under amorphous Al₂O₃ (at O130, which was bonded to two Hf and one Zr)", "HSE06": 6.22, "HISS": 6.67, "r²SCAN": 6.48}, {"member": "0.8 Å into the orthorhombic Hf₀.₅Zr₀.₅O₂ from interface 1, orthorhombic Hf₀.₅Zr₀.₅O₂(100) under amorphous Al₂O₃ (at O137, which was bonded to one Al, one Hf and one Zr)", "HSE06": 6.38, "HISS": 6.83, "r²SCAN": 6.64}, {"member": "0.0 Å into the amorphous Al₂O₃ from interface 1, orthorhombic Hf₀.₅Zr₀.₅O₂(100) under amorphous Al₂O₃ (at O149, which was bonded to two Al, one Hf and one Zr)", "note": "In r²SCAN the search found a lower electronic state for charge −2, whose energy is given without a relaxation of its own.", "HSE06": 6.3, "HISS": 6.73, "r²SCAN": 6.58}, {"member": "0.7 Å into the amorphous Al₂O₃ from interface 1, orthorhombic Hf₀.₅Zr₀.₅O₂(100) under amorphous Al₂O₃ (at O253, which was bonded to two Al and one Hf)", "HSE06": 6.47, "HISS": 6.96, "r²SCAN": 6.74}, {"member": "1.3 Å into the amorphous Al₂O₃ from interface 1, orthorhombic Hf₀.₅Zr₀.₅O₂(100) under amorphous Al₂O₃ (at O223, which was bonded to three Al)", "note": "In HSE06 these atoms have left their sites in the clean stack, by up to 1.9 Å: in charge +2, Al172. The energies and levels of such a charge include that rearrangement. In charge +2 the atoms ended in different forms in HSE06 and r²SCAN, so part of their difference is one of structure. A cell of twice the area moves HSE06's energy of charge +2 by -0.24 eV, so the values aren't converged to better than that. In a cell of twice the area, charge +2 relaxed to other bonds, which is part of its change there.", "HSE06": 6.45, "HISS": 6.92, "r²SCAN": 6.76}, {"member": "2.3 Å into the amorphous Al₂O₃ from interface 1, orthorhombic Hf₀.₅Zr₀.₅O₂(100) under amorphous Al₂O₃ (at O217, which was bonded to three Al)", "HSE06": 6.52, "HISS": 7.02, "r²SCAN": 6.82}, {"member": "3.4 Å into the amorphous Al₂O₃ from interface 1, orthorhombic Hf₀.₅Zr₀.₅O₂(100) under amorphous Al₂O₃ (at O238, which was bonded to three Al)", "note": "In HSE06's charge +2 every held start rebonded, so that the defect left the site at which it was made, or spread into the glass. A level to a charge that stayed includes that rearrangement, which needn't be undone when the carrier returns.", "HSE06": 5.93, "HISS": 6.45, "r²SCAN": 6.22}, {"member": "4.2 Å into the amorphous Al₂O₃ from interface 1, orthorhombic Hf₀.₅Zr₀.₅O₂(100) under amorphous Al₂O₃ (at O212, which was bonded to three Al)", "note": "A cell of twice the area moves HSE06's energy of charge +2 by -0.20 eV, so the values aren't converged to better than that.", "HSE06": 6.55, "HISS": 7.02, "r²SCAN": 6.85}, {"member": "5.1 Å into the amorphous Al₂O₃ from interface 1, orthorhombic Hf₀.₅Zr₀.₅O₂(100) under amorphous Al₂O₃ (at O243, which was bonded to three Al)", "note": "In r²SCAN charge +2 lies 0.79 eV lower, by its relaxation alone, once the defect has moved to a site nearby, which isn't counted here.", "HSE06": 6.63, "HISS": 7.14, "r²SCAN": 6.93}], "agreement": {"margin": 0.05, "all methods": {"on_each_member's_sign": {"agree": 11, "disagree": 0}, "on_each_pair's_order": {"agree": 47, "disagree": 0, "too_close_to_tell": 8}}, "HISS against HSE06": {"on_each_member's_sign": {"agree": 11, "disagree": 0}, "on_each_pair's_order": {"agree": 49, "disagree": 0, "too_close_to_tell": 6}, "mean_difference": 0.469, "mean_absolute_difference_as_percent_of_the_mean_size": 7.4, "mean_absolute_difference_in_changes_between_members_as_percent_of_their_mean_size": 18.2}, "r²SCAN against HSE06": {"on_each_member's_sign": {"agree": 11, "disagree": 0}, "on_each_pair's_order": {"agree": 47, "disagree": 0, "too_close_to_tell": 8}, "mean_difference": 0.278, "mean_absolute_difference_as_percent_of_the_mean_size": 4.4, "mean_absolute_difference_in_changes_between_members_as_percent_of_their_mean_size": 13.3}}}, {"quantity": "the formation energy of charge −1, in eV, with atoms exchanged with their elements and the Fermi level at the valence edge of orthorhombic Hf₀.₅Zr₀.₅O₂", "methods_and_checks": ["Plane-wave PAW DFT, with waves that fade out about a cutoff of 510 eV and end at 561, the one k-point (¼, ¼, ¼) and 0.01 eV of Gaussian smearing. The meta-GGA r²SCAN and the screened hybrid HSE06 each relaxed all the atoms, at a fixed lattice. Each cell is a periodic stack of 200 to 350 atoms or so, and a charge's images are corrected for in a model of layered dielectrics. Each charge has the lowest form that a search found near that site with the charge kept at the defect. Where a level lies outside the stack's gap, one of its charges is only metastable, and may lie several eV over a form that gives its carrier to the bands. A layer's band edges are calculated apart, in the same functional on a k-mesh, and lined up by the potential at its inner atoms. They are the bulk material's, and lack a thin layer's confinement, though a monolayer's are those of the lone sheet. A crystal's have r²SCAN's shift from spin–orbit coupling, which nothing else has, and a glass's lie in the tails of its bands. Against 10 measured levels of dangling bonds at Si and SiC under SiO₂, HSE06 was 0.58 eV off on average (28% of the gap). That failed our check, as it did no better between like cases than predicting no change. On Si its +1/0 levels were on average 0.31 eV too low (28%), and its 0/−1 levels 0.13 eV too high (12%). On SiC those of a C adatom over a second-layer C, which may not be the measured centre, were 2.01 eV too high (62%). Against 46 measured levels of main-group defects in bulk crystals, placed in the middle of such stacks' channels, HSE06 gave a value for 43, and was 0.13 eV off on average (7% of the gap). That missed our marks, but beat predicting no change between like cases. Against 24 measured levels of transition metals placed likewise, HSE06 was 0.18 eV off on average (13% of the gap). That passed our check. Against 9 measured levels in insulators, which are less surely assigned, HSE06 gave a value for 7, and was 0.54 eV off on average (8% of the insulator's calculated gap), mostly too low. That missed our marks, but beat predicting no change between like cases. Against 36 measured valence offsets at insulators, HSE06 was 0.73 eV off on average (36% of their size), mostly too low. That missed our marks, but beat predicting no change between like cases. HSE06's isotropic hyperfine couplings were a median of 22% from 9 measured ones. That missed our marks, but beat predicting no change between like cases. No vacancy was annealed. An ionic glass can close up around an ionised one, so charge +2 may reach lower forms, which would raise its levels. In two bulk cells of amorphous IGZO, anneals gained 0.5 to 0.9 eV, though much of that may have been the glass's own ageing."], "members": [{"member": "5.9 Å into the orthorhombic Hf₀.₅Zr₀.₅O₂ from interface 1, orthorhombic Hf₀.₅Zr₀.₅O₂(100) under amorphous Al₂O₃ (at O60, which was bonded to two Zr and one Hf)", "note": "In HSE06's charge +2 every held start rebonded, so that the defect left the site at which it was made, or spread into the glass. A level to a charge that stayed includes that rearrangement, which needn't be undone when the carrier returns.", "HSE06": 11.46, "HISS": 12.65, "r²SCAN": 10.86}, {"member": "3.3 Å into the orthorhombic Hf₀.₅Zr₀.₅O₂ from interface 1, orthorhombic Hf₀.₅Zr₀.₅O₂(100) under amorphous Al₂O₃ (at O99, which was bonded to two Zr and one Hf)", "HSE06": 11.58, "HISS": 12.75, "r²SCAN": 11.0}, {"member": "2.1 Å into the orthorhombic Hf₀.₅Zr₀.₅O₂ from interface 1, orthorhombic Hf₀.₅Zr₀.₅O₂(100) under amorphous Al₂O₃ (at O130, which was bonded to two Hf and one Zr)", "HSE06": 11.74, "HISS": 12.95, "r²SCAN": 11.15}, {"member": "0.0 Å into the amorphous Al₂O₃ from interface 1, orthorhombic Hf₀.₅Zr₀.₅O₂(100) under amorphous Al₂O₃ (at O149, which was bonded to two Al, one Hf and one Zr)", "note": "In r²SCAN the search found a lower electronic state for charge −2, whose energy is given without a relaxation of its own.", "HSE06": 11.59, "HISS": 12.73, "r²SCAN": 11.07}], "agreement": {"margin": 0.05, "all methods": {"on_each_member's_sign": {"agree": 4, "disagree": 0}, "on_each_pair's_order": {"agree": 5, "disagree": 0, "too_close_to_tell": 1}}, "HISS against HSE06": {"on_each_member's_sign": {"agree": 4, "disagree": 0}, "on_each_pair's_order": {"agree": 5, "disagree": 0, "too_close_to_tell": 1}, "mean_difference": 1.18, "mean_absolute_difference_as_percent_of_the_mean_size": 10.2, "mean_absolute_difference_in_changes_between_members_as_percent_of_their_mean_size": 27.1}, "r²SCAN against HSE06": {"on_each_member's_sign": {"agree": 4, "disagree": 0}, "on_each_pair's_order": {"agree": 5, "disagree": 0, "too_close_to_tell": 1}, "mean_difference": -0.573, "mean_absolute_difference_as_percent_of_the_mean_size": 4.9, "mean_absolute_difference_in_changes_between_members_as_percent_of_their_mean_size": 29.4}}}, {"quantity": "the formation energy of charge −2, in eV, with atoms exchanged with their elements and the Fermi level at the valence edge of orthorhombic Hf₀.₅Zr₀.₅O₂", "methods_and_checks": ["Plane-wave PAW DFT, with waves that fade out about a cutoff of 510 eV and end at 561, the one k-point (¼, ¼, ¼) and 0.01 eV of Gaussian smearing. The meta-GGA r²SCAN and the screened hybrid HSE06 each relaxed all the atoms, at a fixed lattice. Each cell is a periodic stack of 200 to 350 atoms or so, and a charge's images are corrected for in a model of layered dielectrics. Each charge has the lowest form that a search found near that site with the charge kept at the defect. Where a level lies outside the stack's gap, one of its charges is only metastable, and may lie several eV over a form that gives its carrier to the bands. A layer's band edges are calculated apart, in the same functional on a k-mesh, and lined up by the potential at its inner atoms. They are the bulk material's, and lack a thin layer's confinement, though a monolayer's are those of the lone sheet. A crystal's have r²SCAN's shift from spin–orbit coupling, which nothing else has, and a glass's lie in the tails of its bands. Against 10 measured levels of dangling bonds at Si and SiC under SiO₂, HSE06 was 0.58 eV off on average (28% of the gap). That failed our check, as it did no better between like cases than predicting no change. On Si its +1/0 levels were on average 0.31 eV too low (28%), and its 0/−1 levels 0.13 eV too high (12%). On SiC those of a C adatom over a second-layer C, which may not be the measured centre, were 2.01 eV too high (62%). Against 46 measured levels of main-group defects in bulk crystals, placed in the middle of such stacks' channels, HSE06 gave a value for 43, and was 0.13 eV off on average (7% of the gap). That missed our marks, but beat predicting no change between like cases. Against 24 measured levels of transition metals placed likewise, HSE06 was 0.18 eV off on average (13% of the gap). That passed our check. Against 9 measured levels in insulators, which are less surely assigned, HSE06 gave a value for 7, and was 0.54 eV off on average (8% of the insulator's calculated gap), mostly too low. That missed our marks, but beat predicting no change between like cases. Against 36 measured valence offsets at insulators, HSE06 was 0.73 eV off on average (36% of their size), mostly too low. That missed our marks, but beat predicting no change between like cases. HSE06's isotropic hyperfine couplings were a median of 22% from 9 measured ones. That missed our marks, but beat predicting no change between like cases. No vacancy was annealed. An ionic glass can close up around an ionised one, so charge +2 may reach lower forms, which would raise its levels. In two bulk cells of amorphous IGZO, anneals gained 0.5 to 0.9 eV, though much of that may have been the glass's own ageing."], "members": [{"member": "5.9 Å into the orthorhombic Hf₀.₅Zr₀.₅O₂ from interface 1, orthorhombic Hf₀.₅Zr₀.₅O₂(100) under amorphous Al₂O₃ (at O60, which was bonded to two Zr and one Hf)", "note": "In HSE06's charge +2 every held start rebonded, so that the defect left the site at which it was made, or spread into the glass. A level to a charge that stayed includes that rearrangement, which needn't be undone when the carrier returns.", "HSE06": 16.44, "HISS": 18.43, "r²SCAN": 15.07}, {"member": "3.3 Å into the orthorhombic Hf₀.₅Zr₀.₅O₂ from interface 1, orthorhombic Hf₀.₅Zr₀.₅O₂(100) under amorphous Al₂O₃ (at O99, which was bonded to two Zr and one Hf)", "HSE06": 16.72, "HISS": 18.67, "r²SCAN": 15.39}, {"member": "2.1 Å into the orthorhombic Hf₀.₅Zr₀.₅O₂ from interface 1, orthorhombic Hf₀.₅Zr₀.₅O₂(100) under amorphous Al₂O₃ (at O130, which was bonded to two Hf and one Zr)", "HSE06": 16.88, "HISS": 18.91, "r²SCAN": 15.51}, {"member": "0.0 Å into the amorphous Al₂O₃ from interface 1, orthorhombic Hf₀.₅Zr₀.₅O₂(100) under amorphous Al₂O₃ (at O149, which was bonded to two Al, one Hf and one Zr)", "note": "In r²SCAN the search found a lower electronic state for charge −2, whose energy is given without a relaxation of its own.", "HSE06": 17.33, "HISS": 19.3, "r²SCAN": 15.99}], "agreement": {"margin": 0.05, "all methods": {"on_each_member's_sign": {"agree": 4, "disagree": 0}, "on_each_pair's_order": {"agree": 6, "disagree": 0}}, "HISS against HSE06": {"on_each_member's_sign": {"agree": 4, "disagree": 0}, "on_each_pair's_order": {"agree": 6, "disagree": 0}, "mean_difference": 1.99, "mean_absolute_difference_as_percent_of_the_mean_size": 11.8, "mean_absolute_difference_in_changes_between_members_as_percent_of_their_mean_size": 9.2}, "r²SCAN against HSE06": {"on_each_member's_sign": {"agree": 4, "disagree": 0}, "on_each_pair's_order": {"agree": 6, "disagree": 0}, "mean_difference": -1.35, "mean_absolute_difference_as_percent_of_the_mean_size": 8.0, "mean_absolute_difference_in_changes_between_members_as_percent_of_their_mean_size": 5.3}}}]}